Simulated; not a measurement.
{"formula": "Pd2VSe6", "space_group": "C2/m", "property": "Bader charges", "method": {"name": "r²SCAN+rVV10, with Bader's analysis of the density", "program": "our DFT code", "known_error": "In our tests on over 100 crystals, our DFT code's and VASP's mean charges of an element differed by 0.01 e in the median, and by about 0.3 e at most, in perchlorates, where our DFT code's match a calculation with all the electrons."}, "notes": ["Sites are numbered by element in the order of the structure's list, and are given only where an element's atoms differ by 0.05 e or more.", "A Bader charge is not an oxidation state: in a salt it's usually smaller, and in an alloy it also counts how the atoms share the space.", "Our own script averages the atoms' charges, and gives any maximum of the density on a bond between two like atoms of a non-metal or metalloid to those atoms.", "Electrons between the atoms, as in an electride, count as an atom's unless the density has a maximum there.", "The remaining notes are on the crystal's structure and ground state.", "Without a U, r²SCAN+rVV10 can turn an insulating sulfide or selenide with moments into a metal, as r²SCAN did GaV₄S₈ in our tests, though most such metals had no gap in HSE06 either.", "r²SCAN+rVV10 can give a metal moments that are too large, or that the real one lacks, and can choose the wrong order."], "caution": "The crystal's structure or ground state is in some doubt; see the notes after the results.", "values": {"mean_charges_e": {"Pd": 0.29, "V": 1.41, "Se": -0.33}, "charges_of_unlike_sites_e": {"Se1": -0.1, "Se2": -0.35, "Se3": -0.55}, "mean_basin_volumes_Å3": {"Pd": 15.4, "V": 10.3, "Se": 23.8}}, "structure": {"cell": {"a": 12.4, "b": 3.643, "c": 8.234, "beta": 98.16}, "sites": [["Pd", "4i", 0.332, 0, 0.6713], ["V", "2a", 0, 0, 0], ["Se", "4i", 0.1395, 0, 0.5265], ["Se", "4i", 0.1975, 0, 0.1289], ["Se", "4i", 0.4703, 0, 0.2014]], "relaxed_in": "r²SCAN+rVV10", "starting_structure": "a calculated one from the Alexandria database"}, "ground_state": {"method": "r²SCAN+rVV10", "program": "our DFT code", "energy_above_hull_meV_per_atom": 41, "magnetic_order": "ferromagnetic", "kind_of_order_is_decided_in_this_method": false}, "notes_on_the_results": {"notes": ["The remaining notes are on the crystal's structure and ground state.", "The magnetic order is undecided, since the lowest states are too close to rank with confidence."]}, "run_times": {"this_property": ["Our DFT code, r²SCAN+rVV10 single point with Bader charges (9 atoms, 480 k-points, spin-polarised): 1.9 min on 16 vCPUs (Intel Xeon)."]}}